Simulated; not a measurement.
{"formula": "CaGe(BO3)2", "space_group": "C2/c", "property": "band gap under pressure", "method": {"name": "r²SCAN, from cells of slightly less and more volume with the shape and atoms relaxed, at 0 K", "program": "dft", "known_error": "In our tests of r²SCAN on nine mostly stiff crystals without moments, the gap's dE/d ln V was on average 1.0 eV from the measured one and its dE/dP 7 meV per GPa, though a soft crystal's error per GPa can be many times that."}, "notes": ["The remaining notes are on the crystal's structure and ground state.", "The gap in r²SCAN is typically 20 to 30% too narrow, by our tests."], "structure": {"cell": {"a": 7.962, "b": 8.866, "c": 5.937, "beta": 104.16}, "sites": [["Ca", "4e", 0, 0.1079, 0.25], ["Ge", "4e", 0, 0.6887, 0.25], ["B", "8f", 0.2056, 0.407, 0.2016], ["O", "8f", 0.0924, 0.3073, 0.0689], ["O", "8f", 0.1325, 0.1416, 0.6767], ["O", "8f", 0.1787, 0.4426, 0.7253]], "relaxed_in": "r²SCAN", "starting_structure": "a calculated one from the Alexandria database"}, "values": {"gap_slope_with_pressure_meV_per_GPa": 69.3, "gap_slope_with_log_volume_eV": -8.62, "least_direct_gap_slope_with_log_volume_eV": -9.37, "hydrostatic_bulk_modulus_GPa": 124}, "ground_state": {"method": "r²SCAN", "program": "dft", "energy_above_hull_meV_per_atom": 54, "band_gap_eV": 5.27, "magnetic_order": "none"}, "notes_on_the_results": {"notes": ["With 2% less and more volume (steps of 0.02 in ln V), and the shape and atoms relaxed, the pressure changes by +2.60 and −2.37 GPa, which is a bulk modulus of 124 GPa. Each 1% of volume changes a by 0.42%, b by 0.10% and c by 0.59%, and the angles too.", "The r²SCAN gap changes by +174 meV when squeezed and by −171 meV when stretched, so dE/d ln V is −8.62 eV and dE/dP is 69.3 meV per GPa.", "The least direct gap changes by +189 meV when squeezed and by −186 meV when stretched, so its dE/d ln V is −9.37 eV and its dE/dP is 75.4 meV per GPa."]}, "run_times": {"this_property": ["r²SCAN relaxation in a fixed cell, 7 runs (20 atoms, 200 k-points): from 18 s (2 steps) to 46 s (4 steps) on 16 vCPUs (Intel Xeon), summing to 3.5 min.", "r²SCAN single point with band energies, 3 runs (20 atoms, bands at 36 k-points): from 22 s (48 k-points) to 23 s (50 k-points) on 4 vCPUs (Intel Xeon), summing to 67 s.", "Together these used 60 vCPU-minutes."]}}